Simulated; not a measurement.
{"formula": "SnF4", "space_group": "Cmmm", "property": "Mössbauer parameters", "of": {"nucleus": "119Sn"}, "method": {"name": "r²SCAN+rVV10", "program": "dft", "known_error": "In our tests its isomer shifts missed 27 measured ones by 0.12 mm/s on average, and its splittings were typically a quarter off, and too large for tin(II)."}, "notes": ["The parameters are for atoms at rest. Velocities are for the γ ray of 23.87 keV. The splitting has the sign of eQVzz, for the excited level's tabulated quadrupole moment Q of −132 mb (Stone, IAEA, INDC(NDS)-0833, 2021).", "The isomer shift is against CaSnO₃ or SnO₂, from the density at the nucleus by a straight line that is fitted to the measured shifts of 27 sites. How well it ranks similar crystals hasn't been tested.", "Spin–orbit coupling is left out, which can move the gradients at and beside Sn. In our tests it moved some heavy elements' by next to nothing, and Bi's in Bi₂Se₃ by over half.", "Where the asymmetry is near 1, the signs and Vzz's axis say little.", "The remaining notes are on the crystal's structure and ground state.", "The gap of a halide in r²SCAN+rVV10 is typically 25 to 35% too narrow, by our tests."], "values": {"sites": {"Sn": {"isomer_shift_mm_per_s": -0.1, "quadrupole_splitting_mm_per_s": 2.17, "Vzz_1e21_V_per_m2": -23.3, "asymmetry": 0.89, "Vzz_axis": "along b (towards a neighbouring F)"}}}, "structure": {"cell": {"a": 5.525, "b": 6.893, "c": 3.312}, "sites": [["Sn", "2a", 0, 0, 0], ["F", "4h", 0.2223, 0, 0.5], ["F", "4i", 0, 0.2752, 0]], "relaxed_in": "r²SCAN+rVV10", "starting_structure": "a calculated one from the Open Quantum Materials Database"}, "ground_state": {"method": "r²SCAN+rVV10", "program": "dft", "energy_above_hull_meV_per_atom": 70, "magnetic_order": "none"}, "notes_on_the_results": {"notes": ["By Löwdin's projections, Sn's valence shell holds 0.74 s and 1.19 p electrons, of which the p orbital along the axis of Vzz holds 0.40 electrons, and the two across it 0.39 each on average. These counts move charge from anions to cations, so they compare only between sites with like neighbours, and to about 0.03 electron. In our tests an imbalance of under 0.2 electron followed the gradient poorly. In a few test crystals an s electron was worth about +3.6 mm/s of shift, and a p electron −0.4.", "The remaining notes are on the crystal's structure and ground state.", "The crystal lies 70 meV per atom above another structure of this formula, a measured one (COD 1528582) in space group I4/mmm."]}, "run_times": {"this_property": ["r²SCAN+rVV10 single point with electric field gradients (5 atoms, 588 k-points): 7 s on 4 vCPUs (AMD EPYC).", "r²SCAN+rVV10 single point (5 atoms, 588 k-points): 8 s on 4 vCPUs (AMD EPYC).", "Together these used 60 vCPU-seconds."]}}